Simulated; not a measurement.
{"formula": "Ti3Se4", "space_group": "P6_3/m", "property": "Bader charges", "method": {"name": "r²SCAN, with Bader's analysis of the density", "program": "our DFT code", "known_error": "In our tests on over 100 crystals, our DFT code's and VASP's mean charges of an element differed by 0.01 e in the median, and by about 0.3 e at most, in perchlorates, where our DFT code's match a calculation with all the electrons."}, "notes": ["Sites are numbered by element in the order of the structure's list, and are given only where an element's atoms differ by 0.05 e or more.", "A Bader charge is not an oxidation state: in a salt it's usually smaller, and in an alloy it also counts how the atoms share the space.", "Our own script averages the atoms' charges, and gives any maximum of the density on a bond between two like atoms of a non-metal or metalloid to those atoms.", "Electrons between the atoms, as in an electride, count as an atom's unless the density has a maximum there.", "The remaining notes are on the crystal's structure and ground state.", "Without a U, r²SCAN can turn an insulating sulfide or selenide with moments into a metal, as r²SCAN did GaV₄S₈ in our tests, though most such metals had no gap in HSE06 either."], "caution": "The crystal's structure or ground state is in some doubt; see the notes after the results.", "structure": {"cell": {"a": 9.889, "c": 3.606}, "sites": [["Ti", "6h", 0.4881, 0.1278, 0.25], ["Se", "2c", "1/3", "2/3", 0.25], ["Se", "6h", 0.3506, 0.3018, 0.25]], "relaxed_in": "r²SCAN", "starting_structure": "a calculated one from the Materials Project"}, "values": {"mean_charges_e": {"Ti": 1.51, "Se": -1.13}, "charges_of_unlike_sites_e": {"Se1": -1.27, "Se2": -1.09}, "mean_basin_volumes_Å3": {"Ti": 10.4, "Se": 28.2}}, "ground_state": {"method": "r²SCAN", "program": "our DFT code", "energy_above_hull_meV_per_atom": 0, "magnetic_order": "ferrimagnetic", "kind_of_order_is_decided_in_this_method": false}, "notes_on_the_results": {"notes": ["The basins leave out 6% of the cell, where the density is under 0.001 electrons per bohr³.", "The remaining notes are on the crystal's structure and ground state.", "Only some starts reach its moments, and DFT often gives such a metal moments that the real one lacks, so this one's may not be real.", "In its magnetic order, a distortion strains the crystal by up to 0.3% and shifts atoms by up to 0.02 Å, which is averaged out in the structure that is given."]}, "run_times": {"this_property": ["Our DFT code, r²SCAN single point with Bader charges (14 atoms, 350 k-points, spin-polarised): 2.9 min on 16 vCPUs (Intel Xeon)."]}}